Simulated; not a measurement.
{"formula": "NbMnSi", "space_group": "Pnma", "property": "plasma frequency and Fermi velocity", "method": {"name": "r²SCAN", "program": "The DFT code and BoltzTraP2 26.3.1", "known_error": "In our tests on 28 metals, its plasma frequencies missed the measured ones by 13% in the median and were mostly too high, most of all in the magnets Fe and FeSn, at 1.7 and 2.6 times the measured."}, "notes": ["BoltzTraP2 interpolated the bands from 1408 irreducible k-points. The sums over the Fermi surface are at 300 K, without spin–orbit coupling. The plasma frequency is Drude's, unscreened. All electrons are taken to have one mean free path λ, which isn't calculated. Correlations that make electrons heavier are left out.", "These are the figures of the magnetic order that is given, and can change much with that order.", "The remaining notes are on the crystal's structure and ground state.", "r²SCAN can give a metal moments that are too large, or that the real one lacks, and can choose the wrong order."], "structure": {"cell": {"a": 6.351, "b": 3.545, "c": 7.521}, "sites": [["Nb", "4c", 0.0356, 0.25, 0.1737], ["Mn", "4c", 0.137, 0.25, 0.5619], ["Si", "4c", 0.2629, 0.25, 0.8703]], "relaxed_in": "r²SCAN", "starting_structure": "a calculated one from the Open Quantum Materials Database"}, "values": {"plasma_frequency_eV": 2.31, "rms_fermi_velocity_1e5_m_per_s": 3.16, "resistivity_times_mean_free_path_1e-16_ohm_m2": 30.8, "lowest_plasma_frequency_eV": 2.23, "highest_plasma_frequency_eV": 2.42, "resistivity_times_mean_free_path_along_best_axis_1e-16_ohm_m2": 27.6, "resistivity_times_mean_free_path_along_worst_axis_1e-16_ohm_m2": 32.8, "spin_polarisation_of_current_percent": -30}, "ground_state": {"method": "r²SCAN", "program": "dft", "energy_above_hull_meV_per_atom": 0, "magnetic_order": "ferromagnetic"}, "notes_on_the_results": {"notes": ["The plasma frequency is 2.42 eV along b, 2.29 along c and 2.23 along a, with a root mean square of 2.31.", "The resistivity times λ is 27.6 × 10⁻¹⁶ Ω m² along b, 32.6 along a and 32.8 along c, with a harmonic mean of 30.8.", "The mean plasma frequency is 1.37 eV for the majority spin and 1.86 eV for the minority spin, which add in squares. In these sums the two spins have 0.10 and 0.19 states per eV and atom, with root-mean-square velocities of 3.12 and 3.18 × 10⁵ m/s. With one relaxation time, the current's spin polarisation is 30%, in favour of the minority spin."]}, "run_times": {"this_property": ["r²SCAN single point with band energies, 9 runs (12 atoms, 540 k-points, spin-polarised): from 22 s (bands at 84 k-points) to 34 s (bands at 470 k-points) on 16 vCPUs (AMD EPYC), summing to 4.2 min.", "BoltzTraP2, band interpolation and Boltzmann transport, 4 runs (12 atoms): from 4 s (13 bands, 84 irreducible k-points) to 12 s (14 bands, 1,408 irreducible k-points) on 4 vCPUs (AMD EPYC), summing to 26 s.", "Together these used 68 vCPU-minutes."]}}